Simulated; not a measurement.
{"formula": "Tl2Cu2SnS4", "space_group": "Ibam", "property": "relaxed structure and ground state", "method": {"name": "r²SCAN", "program": "dft", "spin_orbit_shift_from": {"band gap": "r²SCAN+SOC", "formation energy": "r²SCAN+SOC"}, "in_general": "The crystal is relaxed with density functional theory in a plane-wave PAW code, using r²SCAN, a meta-GGA functional, with spin. DFT starts from a learned potential's guess (PET-MAD or PET-OMat) where that lies near the starting structure, and from the starting structure too where the guess goes far. A few collinear magnetic orders are tried wherever a moment survives, and the relaxation keeps the starting symmetry unless such an order lowers it. All this is at 0 K, for perfectly ordered crystals, without zero-point energy, spin–orbit coupling, a Hubbard U or long-range dispersion forces."}, "structure": {"cell": {"a": 5.29, "b": 11.503, "c": 13.614}, "sites": [["Tl", "8j", 0.2364, 0.3789, 0], ["Cu", "8g", 0, 0.2748, 0.25], ["Sn", "4a", 0, 0, 0.25], ["S", "16k", 0.2328, 0.1308, 0.1448]], "relaxed_in": "r²SCAN", "starting_structure": "a measured one from the Crystallography Open Database", "before_relaxation": {"space_group": "Ibam", "cell": {"a": 5.379, "b": 11.268, "c": 13.413}, "sites": [["Tl", "8j", 0.2345, 0.3784, 0], ["Cu", "8g", 0, 0.2809, 0.25], ["Sn", "4a", 0, 0, 0.25], ["S", "16k", 0.2309, 0.1283, 0.1415]]}}, "values": {"volume_Å3_per_atom": 23.01, "density_g_per_cm3": 6.28, "formation_energy_eV_per_atom": -0.413, "cohesive_energy_eV_per_atom": 3.42, "band_gap_eV": 0.43, "least_direct_gap_eV": 0.82, "formation_energy_with_spin_orbit_eV_per_atom": -0.377, "band_gap_with_spin_orbit_eV": 0.32, "magnetic_order": "none"}, "measured": ["Measured at 175 K: a = 5.379 Å, b = 11.268 Å and c = 13.413 Å (McGuire et al., Chemistry of Materials, 2005; COD 4000522). The relaxed volume is 1.9% larger. In the measured cell, the relaxed fractional coordinates put every atom within 0.07 Å of its measured place. One Cu atom's 2 nearest Cu in the measured crystal lie at a mean of 2.78 Å, and in the relaxed one the same atoms lie at a mean of 2.71 Å. Either the calculation or the measurement may be at fault, since published coordinates are often much less sure than the cell."], "notes_on_the_results": {"notes": ["Relaxed Tl₂Cu₂SnS₄: space group Ibam, 18 atoms in the primitive cell, 23.01 Å³ per atom, 6.28 g/cm³", "Neighbours: Tl has 8 S at 3.28 to 3.51 Å and 1 Tl at 3.74 Å [TlS₈ cube]. Cu has 4 S (2 at 2.29 and 2 at 2.51 Å) and 2 Cu at 2.71 Å [CuS₄ tetrahedron, angles 97 to 123°]. Sn has 4 S at 2.41 Å [SnS₄ tetrahedron, angles 103 to 119°]. S has 2 Cu at 2.29 and 2.51 Å, 1 Sn at 2.41 Å and 4 Tl at 3.28 to 3.51 Å. The shortest Cu–Sn distance is 3.16 Å, Tl–Cu 3.82 Å and Tl–Sn 3.93 Å.", "Formation energy: −0.413 eV per atom, from hcp Tl (space group P6_3/mmc), fcc Cu (space group Fm-3m), grey Sn (space group Fd-3m) and orthorhombic S₈ (space group Fddd).", "Magnetism: no moments survive from a start with parallel spins.", "Band gap (r²SCAN): 0.43 eV, indirect, from a point near k = (0.35, 0, 0) to Γ. The least direct gap is 0.82 eV, at Γ. Here k is in the reciprocal axes of the conventional cell.", "Band gap in r²SCAN, with spin–orbit coupling: 0.32 eV, against 0.43 eV without it. With it the least direct gap is 0.70 eV.", "In r²SCAN the coupling raises the formation energy by 0.036 eV per atom, to −0.377."]}, "run_times": {"this_calculation": ["r²SCAN single point, 3 runs (18 atoms): from 15 s (24 k-points, spin-polarised) to 86 s (45 k-points) on 4 vCPUs (Intel Xeon), summing to 2.2 min.", "r²SCAN relaxation, 2 runs (18 atoms): 22 s (135 k-points, 2 steps) and 2.5 min (72 k-points, 8 steps) on 4 vCPUs.", "r²SCAN single point with band energies, 2 runs (18 atoms, 72 k-points): 12 s (bands at 16 k-points) and 27 s (bands at 74 k-points) on 16 vCPUs (Intel Xeon).", "r²SCAN+SOC single point with band energies, 2 runs (18 atoms, 45 k-points): 18 s (with a search for the band edges over many further k-points) and 40 s (bands at 11 k-points) on 16 vCPUs.", "Together these used 46 vCPU-minutes."]}}